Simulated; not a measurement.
{"formula": "BaCaCrF7", "space_group": "P2/c", "property": "magnetic ground state among collinear orders", "method": {"name": "r²SCAN+U (U = 1 eV on Cr)", "program": "dft", "known_error": "On oxides and halides with a U in our tests, it told rightly whether a magnet has a net moment or is an antiferromagnet in 158 of 184, missed measured ordered moments by 0.3 μB on average, and gave an order to 10 of 11 that really have none. Its competing phases and elements may have used one too. Put on one zero, their energies agreed within 0.13 meV per atom in nine of ten, but about one magnetic run in fifty ended in another state."}, "notes": ["The moments are spins alone, and a site's is that within a sphere whose radius is about 0.4 of its atom's shortest bond.", "In our tests on five chlorides and bromides, the gap in r²SCAN with a U was up to 1.5 eV too narrow. We have tested no fluoride, whose gap may be several eV too narrow."], "caution": "Some of these results are doubtful; see the notes after them.", "structure": {"cell": {"a": 5.409, "b": 5.429, "c": 19.609, "beta": 103.84}, "sites": [["Ba", "4g", 0.1825, 0.2413, 0.4316], ["Ca", "2e", 0, 0.6746, 0.25], ["Ca", "2f", 0.5, 0.2062, 0.25], ["Cr", "4g", 0.3159, 0.2238, 0.6195], ["F", "4g", 0.0055, 0.2845, 0.9436], ["F", "4g", 0.1487, 0.0235, 0.6774], ["F", "4g", 0.2352, 0.3699, 0.3093], ["F", "4g", 0.2502, 0.4973, 0.675], ["F", "4g", 0.3417, 0.0563, 0.0632], ["F", "4g", 0.3733, 0.1307, 0.8155], ["F", "4g", 0.4683, 0.4091, 0.5605]], "relaxed_in": "r²SCAN+U (U = 1 eV on Cr)", "starting_structure": "a calculated one from the Materials Project"}, "values": {"magnetic_order": "ferromagnetic", "kind_of_order_is_decided_in_this_method": false, "net_moment_μB_per_formula_unit": 3.0, "magnetisation_T": 0.25, "site_moments_μB": {"Cr": 2.36}, "list_of_orders": [{"order": "spins opposed in none of the Cr–Cr pairs at 5.03 Å, none at 5.41 Å, none at 5.43 Å and all at 5.65 Å", "energy_meV_per_magnetic_atom": -0.1}, {"order": "spins opposed in all of the Cr–Cr pairs at 5.03 Å, none at 5.41 Å, none at 5.43 Å and all at 5.65 Å", "energy_meV_per_magnetic_atom": 0.0}, {"order": "spins opposed in none of the Cr–Cr pairs at 5.03 Å, all at 5.41 Å, none at 5.43 Å and all at 5.65 Å", "energy_meV_per_magnetic_atom": 0.0}, {"order": "spins opposed in half of the Cr–Cr pairs at 5.03 Å, none at 5.41 Å, none at 5.43 Å and half at 5.65 Å", "energy_meV_per_magnetic_atom": 0.0}, {"order": "parallel spins", "energy_meV_per_magnetic_atom": 0}]}, "ground_state": {"method": "r²SCAN+U", "program": "dft", "energy_above_hull_meV_per_atom": 2}, "notes_on_the_results": {"notes": ["By their coarse meshes of k-points, the list's energies can be several meV off.", "The lowest orders that were compared lie within 1 meV per magnetic atom of each other, so in this method the crystal would order only below about 10 K, if at all, unless other pairs of spins couple more strongly.", "The magnetic order is undecided, since the lowest states are too close to rank with confidence. One of them has opposed spins and no net moment, and the values are for another.", "No state is clearly lower than this one, of those found from 18 collinear starts. The list's distances and energies, per Cr, are from rougher runs with fewer k-points, on the structure relaxed from parallel spins. With the full k-points, and relaxed only where that promised a gain, the best other state lies 0.1 meV per Cr lower. That is so slight that parallel spins are shown by convention. The gap depends on the order: in r²SCAN+U and on the same k-points, another state, with opposed spins and no net moment, has a gap that is 0.07 eV wider. In the rougher runs, an opposed order at 0.0 meV per Cr has a gap in r²SCAN+U that is 0.18 eV wider than parallel spins'. The list leaves out further states, from 0.0 up."]}}